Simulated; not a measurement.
{"formula": "Pt4AgZn5", "space_group": "P4/mmm", "property": "Bader charges", "method": {"name": "r²SCAN, with Bader's analysis of the density", "program": "our DFT code", "known_error": "In our tests on over 100 crystals, our DFT code's and VASP's mean charges of an element differed by 0.01 e in the median, and by about 0.3 e at most, in perchlorates, where our DFT code's match a calculation with all the electrons."}, "notes": ["Sites are numbered by element in the order of the structure's list, and are given only where an element's atoms differ by 0.05 e or more.", "A Bader charge is not an oxidation state: in a salt it's usually smaller, and in an alloy it also counts how the atoms share the space.", "Our own script averages the atoms' charges, and gives any maximum of the density on a bond between two like atoms of a non-metal or metalloid to those atoms.", "Electrons between the atoms, as in an electride, count as an atom's unless the density has a maximum there.", "The values leave out spin–orbit coupling."], "structure": {"cell": {"a": 2.856, "c": 17.733}, "sites": [["Pt", "2g", 0, 0, 0.2057], ["Pt", "2g", 0, 0, 0.4021], ["Ag", "1a", 0, 0, 0], ["Zn", "1d", 0.5, 0.5, 0.5], ["Zn", "2h", 0.5, 0.5, 0.1104], ["Zn", "2h", 0.5, 0.5, 0.3049]], "relaxed_in": "r²SCAN", "starting_structure": "a calculated one from the Alexandria database"}, "values": {"mean_charges_e": {"Pt": -0.69, "Ag": -0.22, "Zn": 0.6}, "charges_of_unlike_sites_e": {"Zn1": 0.67, "Zn2": 0.49, "Zn3": 0.66}, "mean_basin_volumes_Å3": {"Pt": 18.3, "Ag": 17.8, "Zn": 10.8}}, "ground_state": {"method": "r²SCAN", "program": "our DFT code", "energy_above_hull_meV_per_atom": 21, "magnetic_order": "none"}, "run_times": {"this_property": ["Our DFT code, r²SCAN single point with Bader charges (10 atoms, 576 k-points): 24 s on 4 vCPUs (AMD EPYC)."]}}